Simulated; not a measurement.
{"formula": "RbPbCl3", "space_group": "Pm-3m", "property": "band gap under pressure", "method": {"name": "r²SCAN+rVV10, from cells of slightly less and more volume with the shape and atoms relaxed, at 0 K", "program": "dft", "known_error": "In our tests of r²SCAN on nine mostly stiff crystals without moments, the gap's dE/d ln V was on average 1.0 eV from the measured one and its dE/dP 7 meV per GPa, though a soft crystal's error per GPa can be many times that."}, "notes": ["The remaining notes are on the crystal's structure and ground state.", "Without spin–orbit coupling, the gap in r²SCAN+rVV10 of a halide of Tl or Pb is typically about 10% too narrow.", "With spin–orbit coupling a gap in r²SCAN+rVV10 is usually too narrow, so it needn't be nearer the real one than the gap without."], "caution": "Some of these results are doubtful; see the notes after them.", "values": {"gap_slope_with_pressure_meV_per_GPa": -180, "gap_slope_with_log_volume_eV": 4.7, "least_direct_gap_slope_with_log_volume_eV": 4.7, "hydrostatic_bulk_modulus_GPa": 26.1}, "structure": {"cell": {"a": 5.612}, "sites": [["Rb", "1a", 0, 0, 0], ["Pb", "1b", 0.5, 0.5, 0.5], ["Cl", "3c", 0, 0.5, 0.5]], "relaxed_in": "r²SCAN+rVV10", "starting_structure": "a calculated one from the Materials Cloud three-dimensional crystals database, as copied in the data set Massive Atomic Diversity"}, "ground_state": {"method": "r²SCAN+rVV10", "program": "dft", "energy_above_hull_meV_per_atom": 91, "band_gap_eV": 2.32, "band_gap_with_spin_orbit_eV": 1.02, "magnetic_order": "none"}, "notes_on_the_results": {"notes": ["With 2% less and more volume (steps of 0.02 in ln V), and the shape and atoms relaxed, the pressure changes by +0.55 and −0.50 GPa, which is a bulk modulus of 26.1 GPa.", "The r²SCAN+rVV10 gap changes by −97 meV when squeezed and by +91 meV when stretched, so dE/d ln V is 4.70 eV and dE/dP is −179.7 meV per GPa.", "The gap stays direct, so the least direct gap has nearly the same slope.", "Spin–orbit coupling more than halves the gap in r²SCAN+rVV10, so these values, which leave it out, may be far off.", "The remaining notes are on the crystal's structure and ground state.", "Another structure of this formula, one built by analogy with a form of RbPbI₃, in space group Pnma, lies 72 meV per atom below the crystal."]}, "run_times": {"this_property": ["r²SCAN+rVV10 relaxation in a fixed cell, 3 runs (5 atoms, 256 k-points, 1 step): 8 s each on 4 vCPUs (AMD EPYC), summing to 24 s.", "r²SCAN+rVV10 single point with band energies, 3 runs (5 atoms, 54 k-points): from 6 s (bands at 18 k-points) to 7 s (bands at 26 k-points) on 4 vCPUs (AMD EPYC), summing to 20 s.", "Together these used 2.9 vCPU-minutes."]}}